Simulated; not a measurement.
{"formula": "TmPtAs", "space_group": "P6_3/mmc", "property": "plasma frequency and Fermi velocity", "method": {"name": "r²SCAN", "program": "Our DFT code and BoltzTraP2 26.3.1", "known_error": "In our tests on 28 metals, its plasma frequencies missed the measured ones by 13% in the median and were mostly too high, most of all in the magnets Fe and FeSn, at 1.7 and 2.6 times the measured."}, "notes": ["BoltzTraP2 interpolated the bands from 480 irreducible k-points. The sums over the Fermi surface are at 300 K, without spin–orbit coupling. The plasma frequency is Drude's, unscreened. All electrons are taken to have one mean free path λ, which isn't calculated. Correlations that make electrons heavier are left out.", "The remaining notes are on the crystal's structure and ground state.", "Tm is calculated as trivalent, with its 4f electrons held in the core, so their moment and levels are left out. Its PAW file is pslibrary's, regenerated with an added f projector that was set by agreement with VASP.", "The ground state's values with spin–orbit coupling are our DFT code's without it, plus the changes that VASP finds in r²SCAN, since our DFT code can't add it with our PAW files that hold 4f electrons in the core."], "caution": "The crystal's structure or ground state is in some doubt; see the notes after the results.", "values": {"plasma_frequency_eV": 3.27, "rms_fermi_velocity_1e5_m_per_s": 6.25, "resistivity_times_mean_free_path_1e-16_ohm_m2": 30.0, "lowest_plasma_frequency_eV": 2.73, "highest_plasma_frequency_eV": 4.15, "resistivity_times_mean_free_path_along_best_axis_1e-16_ohm_m2": 17.7, "resistivity_times_mean_free_path_along_worst_axis_1e-16_ohm_m2": 46.0}, "structure": {"cell": {"a": 4.242, "c": 14.961}, "sites": [["Tm", "2a", 0, 0, 0], ["Tm", "2b", 0, 0, 0.25], ["Pt", "4f", "1/3", "2/3", 0.1376], ["As", "4f", "1/3", "2/3", 0.6148]], "relaxed_in": "r²SCAN", "starting_structure": "a calculated one from the Materials Project"}, "ground_state": {"method": "r²SCAN", "program": "our DFT code", "energy_above_hull_meV_per_atom": 29, "magnetic_order_without_4f_moments": "none"}, "notes_on_the_results": {"notes": ["The plasma frequency is 2.73 eV in the ab plane and 4.15 along c, with a root mean square of 3.27. On their own k-mesh, these sums have 0.20 states per eV and atom at the Fermi level.", "The resistivity times λ is 46.0 × 10⁻¹⁶ Ω m² in the ab plane and 17.7 along c, with a harmonic mean of 30.0.", "The remaining notes are on the crystal's structure and ground state.", "Learned potentials relaxed some other structures of this formula and put them higher, and DFT didn't calculate them, so one may still be lower."]}, "run_times": {"this_property": ["Our DFT code, r²SCAN single point with band energies (12 atoms, 243 k-points, bands at 48 k-points): 24 s on 4 vCPUs (AMD EPYC).", "Our DFT code, r²SCAN single point with band energies, 6 runs (12 atoms, 243 k-points): from 12 s (bands at 90 k-points) to 28 s (bands at 480 k-points) on 16 vCPUs (AMD EPYC), summing to 2.2 min.", "BoltzTraP2, band interpolation and Boltzmann transport, 4 runs (12 atoms, 10 bands): from 5 s (48 irreducible k-points) to 9 s (480 irreducible k-points) on 4 vCPUs (AMD EPYC), summing to 30 s.", "Together these used 39 vCPU-minutes."]}}